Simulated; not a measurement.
{"formula": "NiInS2", "space_group": "Cc", "property": "orbital make-up of the electronic states", "method": {"name": "r²SCAN, with Löwdin's projections of the states", "program": "our DFT code", "known_error": "In our tests on 61 crystals, our DFT code and VASP agreed within 0.05 eV on a centre and 1 point on a share nine times in ten, but another choice of orbitals often changes a share by 10 to 60% of itself, and typically moves a centre by 0.1 eV, or by 0.3 for an early metal's d and 0.7 for a metal's p."}, "notes": ["Our DFT code projects the states on free atoms' orbitals, made orthogonal by Löwdin's method, and our own script averages over energy, so counts and shares are approximate.", "A shell's centre is the mean energy of the middle 80% of its filled states, over all its element's atoms, and its marks are the means around their 10% and 90% points. Its count includes its share of the bonds, so a formally empty shell has one too.", "Energies are from the Fermi level, and states are counted down to −12 eV, or −17 for In 5s, In 5p and S 3p. A shell may have gaps between its marks, so its centre is a mean and needn't be a level. Weight in a distant band can pull a mark far out, and the centre too.", "Densities of states are of both spins, and are converged to about 5%, except beside narrow peaks and in dips. Those at the Fermi level are averaged over about 0.1 eV, so beside a steep edge they take in its tail.", "The rest of the states lies in shells that aren't named, such as most elements' outer s, or in no orbital, as between the atoms. Most metals' empty p shells aren't projected on, so their neighbours' counts and shares take in part of that weight.", "These states are calculated without spin–orbit coupling, which would split In 5p.", "The remaining notes are on the crystal's structure and ground state.", "Without a U, r²SCAN can turn an insulating sulfide or selenide with moments into a metal, as r²SCAN did GaV₄S₈ in our tests, though most such metals had no gap in HSE06 either.", "r²SCAN can give a metal moments that are too large, or that the real one lacks, and can choose the wrong order."], "structure": {"cell": {"a": 7.892, "b": 7.665, "c": 6.664, "beta": 125.18}, "sites": [["Ni", "4a", 0, 0.1134, 0], ["In", "4a", 0.0093, 0.3771, 0.5014], ["S", "4a", 0.1221, 0.1101, 0.7673], ["S", "4a", 0.1542, 0.348, 0.2521]], "relaxed_in": "r²SCAN", "starting_structure": "a calculated one from the Alexandria database"}, "values": {"filled_shells": {"Ni 3d": {"electrons_per_atom": 8.7, "centre_eV": -2.08, "lower_mark_eV": -4.7, "upper_mark_eV": -0.8}, "In 5s": {"electrons_per_atom": 1.0, "centre_eV": -7.3, "lower_mark_eV": -14.0, "upper_mark_eV": -2.1}, "In 5p": {"electrons_per_atom": 1.5, "centre_eV": null, "lower_mark_eV": null, "upper_mark_eV": -2.1}, "S 3p": {"electrons_per_atom": 4.7, "centre_eV": -4.94, "lower_mark_eV": -7.0, "upper_mark_eV": -2.5}}, "states_at_the_fermi_level_per_eV_per_atom": 0.2, "mean_states_per_eV_per_atom_in_ranges_from_the_fermi_level": {"−1.5 to 0 eV": 0.59, "−0.3 to 0 eV": 0.15, "0 to 0.3 eV": 0.41, "0 to 1.5 eV": 0.33}, "shares_at_the_fermi_level_percent": {"Ni 3d": 71, "S 3p": 13, "In 5p": 4, "In 5s": 3, "the rest": 8}, "states_at_the_fermi_level_per_eV_per_atom_of_its_element": {"Ni 3d": 0.58, "In 5s": 0.022, "In 5p": 0.036, "S 3p": 0.054}}, "ground_state": {"method": "r²SCAN", "program": "our DFT code", "energy_above_hull_meV_per_atom": 84, "magnetic_order": "ferromagnetic"}, "notes_on_the_results": {"notes": ["Part of In 5p lies far down, among the s bands, which pull its lower mark down to −14.8 eV, and can pull its centre too, which comes out at −7.22 eV, so neither is given as a value.", "Within 1.5 eV of the Fermi level the density of states, per eV and atom and averaged over about 0.1 eV, is highest (1.02) at the lower end of that range. Within 1.5 eV of the Fermi level it is lowest (0.076) at +0.75 eV.", "The remaining notes are on the crystal's structure and ground state.", "The crystal's relaxation began in space group I-42d with 8 atoms in the primitive cell, and didn't keep that symmetry."]}, "run_times": {"this_property": ["Our DFT code, r²SCAN single point with density of states (16 atoms, 180 k-points, 990-point k-mesh for the density of states, spin-polarised): 4.7 min on 16 vCPUs (AMD EPYC)."]}}